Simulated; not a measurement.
{"film": "Mo", "face": "Mo(110)", "precursor": "Mo(PhEt)2", "co_reactants": ["CH3OH"], "abbreviations": {"PhEt": "ethylbenzene, C8H10"}, "about": "A calculated cycle of thermal atomic layer deposition (ALD), in growth on one face of the film itself, so it says nothing of nucleation on another material. Its values are calculated, and use a measurement only where they say so. The precursor and the process may never have been tried, and volatility wasn't calculated. * marks an adsorbed species, (g) a gas and (s) a solid. Formulas show which atoms are joined, and no multiple bonds.", "caveat": "In rev-vdW-DF2's tests of this slab with Cl, CO and an adatom, a finer k-mesh than the energies' moved an energy of adsorption by up to 0.03 eV (1.5%), a wider cell (where the site was the same) by 0.02 eV (0.8%), and more held layers by 0.02 eV (0.9%), where the percentages are of those energies' mean size. ", "series": ["Thermal ALD on Mo(110) with CH3OH, in which the metal's precursor changes", "Thermal ALD on Mo(110) from Mo(PhEt)2, in which the co-reactant changes", "Thermal ALD from Mo(PhEt)2 and CH3OH, in which the film or its face changes"], "conditions": "Mo(PhEt)2 at 10 Pa for 2 s, then CH3OH at 100 Pa for 10 s, each followed by 5 s in vacuum.", "method": {"slab": "The slab was cut from the crystal at rev-vdW-DF2's lattice (a = 3.149 Å), and is 6.7 Å thick, with its lowest 50% of atoms held.", "dft": "Plane-wave PAW DFT in our DFT code. Each adsorbed fragment and each step was calculated alone on a slab about 11 to 14 Å wide. Learned potentials proposed poses and paths, and rev-vdW-DF2 gave the structures and the adsorbates' harmonic vibrations. r²SCAN+rVV10, optB88-vdW and RPBE are single points on those. optB88-vdW is close kin to rev-vdW-DF2, so their agreement shows little. RPBE has no dispersion, and can leave a molecule unbound on those structures, which acts as a false barrier to its landing, so its kinetics means little for bulky precursors.", "network": "The steps were listed by rule: the loss of each ligand, the scissions of small fragments, chosen transfers of H and of ligands, and the ways to volatile products. A step outside that list may be faster. A metal complex or silane that any of our cycles doses is taken only in the pose in which it lands, even where a step makes it on the face. Some have a form that is lower by 0.2 to about 2 eV, so such a step can be far too slow. A larger ligand breaks down only by the one or two routes that a rough search with the learned potential PET-MAD found easiest, and takes H in one order. That choice matters: for one Ru precursor, adding other cycles' carbon fragments cut the growth 7 to 600 times, and the precursor's own deposition thousands of times.", "rates": "Harmonic transition-state theory, on the adsorbates' own modes less a saddle's lowest, with those under 50 cm⁻¹ raised to that, and ideal gases with their full entropy. There's no tunnelling, and equivalent paths count once. Diffusion and a molecule's landing in its adsorbed state are assumed to have no barrier. An atom joins or leaves a solid, with no barrier, as a bare adatom. On a flat face a lone one usually lies well above the solid, so the last ligand may leave more easily at a real step or island. A metal atom can also do so with one of the face's O, as at a kink, and in a further run with one halogen. Either can give etching, which may or may not be real. Where DFT's layers of a compound film's own elements, or of Al or Zn, gather into islands, atoms also pass straight between those and the solids, which can speed etching as well as growth, though a step's values are a lone adatom's. Other atoms first have to leave theirs.", "simulation": "Our own mean-field rate equations, with 15 sites a nm² and nothing fitted to measurements, ran from the clean face for up to 100 cycles. Residues can go on building up for thousands, so even a growth that isn't marked as still changing may later fall, or stop. By-products never return, one with a metal, Si or B but no C or H leaves no faster than its vapour pressure in that functional allows (where it isn't also a reactant, and the calculated solids and 100 Pa of O2 can make it up; RPBE's is often many powers of ten above the others', and can give false etching), and the face keeps its structure. In a cycle, residues stay on top and block the face, and a solid that their chemical potentials favour is only noted. The precursor was also run by itself, on the steps that all its cycles on this face share, and once more with its metal's carbides, nitrides, oxides and phosphides free to grow and one atomic layer of the film within reach. Any carbon of its own can also become graphite, with no barrier, in a third such run, and in no other. In those three its own O, and its N except on a nitride, are crowded as its other fragments are. No other solid has a surface of its own, so the model can miss the growth of an oxide that ends a real window. The cycles ended sooner only where they repeated exactly, or were very slow to integrate. Any others are marked as still changing if their deposit varied by over 5% plus 0.005 atoms a nm² in the last 30, unless they swing. A swing's mean can depend on the time steps. Bare foreign adatoms that are under 1e-20 a site name no solid, unless the face also holds islands of them, or bare carbon chains.", "crowding": "A fragment's binding weakens as in DFT's layers of it, or of one with the same two or more atoms other than H, and steeply beyond the densest, which a small cell can make too sharp for a large ligand. Any other, and NH3, is raised by the layer's spreading pressure times its van der Waals footprint, and if it's volatile by at most its binding. Any attraction in DFT's layers is left out, unless single atoms gather into islands. A gas with a calculated vapour pressure counts as volatile above 1e-4 Pa, a sharp switch that can itself start or stop the growth. Only this cycle's own layers lend their curves, so another cycle on this face may crowd the same fragment differently. A molecule that may lie on top of the layer takes almost no room, so one that evaporates slowly can pile up past a layer. A metal complex's saddle is raised as its reactants are, and any other by the mean of its two sides. There are no hydrogen bonds between unlike species, so NH3 and H2O are hindered too much. In 5678 of our rev-vdW-DF2 calculations of a fragment or a saddle in a layer of another, made after this rule was chosen, the mean rise was 0.52 eV, and 0.80 eV by this rule, whose mean error was 0.50 eV (77% of the rises' mean size). 40% of those layers were of O, CO, Cl or F, and 75% on pure metals. A full layer can jam, since a step's products need their whole size in it, which can give a false lack of growth. Growth can be very sensitive to those sizes: making one residue 7% smaller cut one cycle's a hundredfold, and giving fragments that differ only in H their own sizes, in place of one, moved some onsets by over 200 K, in several functionals alike. The model also assumes that H crowds only H, that bare metal atoms crowd only each other, that a co-reactant's own O, N, halogen, Si, B, Al or Zn species crowd only each other (but for O beside a halide or oxide precursor), and that all the rest crowd each other. In DFT's layers those groups do crowd each other. The assumption stands in for a real layer's defects and for reactions on top of it, so the groups' amounts can add up to more than a real face holds. One further run has a single group. Where a layer was calculated in two cells, and its lone fragment binds more strongly in the wider one than in the narrower, that gain is left out, as is any smaller repulsion."}, "checks_against_measurements": ["This model missed our pass mark against published processes (70% of each outcome right, and temperatures within 50 K, better than guessing their median and 75% in order). So did an earlier version, whose cases guided its changes. It ran at its own doses, on flat faces, and is fitted to no case, but wasn't built blind to any. Growth counted, self-limited or not, at any temperature that the paper tried, unless one foreign solid stayed favoured. The figures are rev-vdW-DF2's. Its new cases are too few for a pass. Of 6 processes that grew the metal, it grew it in 3, but all of those are just old cases with one more dose. In 6 that grew an oxide or a nitride, it grew no metal, but nothing else either. For 7 precursors, its temperatures of decomposition were a mean 219 K from the published ones (42% of the absolute temperature; +162 K with its sign), or 120 K (23%; +40 K) if their carbon can become graphite, against 85 K for guessing their median. Many of the published ones are only upper bounds, and one is disputed. On the old cases, which are no test of the changes, it grew the metal in 19 of the 24 that did (RPBE in 4, and rev-vdW-DF2 in 2 if every adsorbate crowds every other), and wrongly in 3 of the 11 that didn't. It was off by 78 K (16%; +58 K) in 18 lowest reported temperatures of growth, against 47 K for guessing, and by 267 K (50%; +255 K) in 8 of decomposition, or 126 K (24%; +37 K) with graphite, against 86 K. Temperatures outside 50 to 650 °C count as those ends, and without graphite 9 of the 15 precursors didn't decompose below 650 °C. Most of the processes that grew the metal burn the ligands of Ru, Rh or Ir, and none confirms the model's growth from a chloride, or of a silicide or an aluminide.", "Against the tabulated enthalpies of 26 whole reactions of 12 precursors (halides, carbonyls and RuO₄), for each molecule of precursor, the mean absolute error was 1.57 eV (47% of the mean size) in rev-vdW-DF2, 1.59 (47%) in r²SCAN+rVV10, 1.94 (57%) in optB88-vdW and 1.76 (52%) in RPBE. Every one was too far uphill in every method, so the methods' spread doesn't show this error. VASP repeated three of them in all but RPBE, and was a further 0.05 to 0.36 eV uphill (2% to 13% of the error). In rev-vdW-DF2, 93 differences between them of over 0.3 eV (5.1 on average) were 15% off, and 95% had the right sign. So rev-vdW-DF2 missed our pass mark (0.5 eV and 15%). For 3 that burn two precursors' ligands, the mean absolute error was 5.53 eV (8.9% of the mean size) in rev-vdW-DF2, 4.46 (7.1%) in r²SCAN+rVV10, 5.67 (9.1%) in optB88-vdW and 4.88 (7.8%) in RPBE. So rev-vdW-DF2 missed our pass mark (the same).", "Against 15 barriers of small molecules on Ru, Rh, Ir and NiAl, derived from measurements (three are those of functionals that match molecular beams, one of them RPBE), the mean absolute error was 0.41 eV (46% of the mean size) in rev-vdW-DF2, 0.50 (55%) in r²SCAN+rVV10, 0.35 (39%) in optB88-vdW and 0.16 (18%) in RPBE. On average rev-vdW-DF2 put the 7 from the gas 0.56 eV (77%) too low, the 5 splittings on the surface 0.29 eV (31%) too low and the 3 recombinations 0.28 eV (22%) too high. In rev-vdW-DF2, 29 differences between them of over 0.2 eV (0.87 on average) were 58% off, and 86% had the right sign. So rev-vdW-DF2 missed our pass mark (0.2 eV and 25%, with differences under 50% off and 85% right in sign). RPBE met it. Trends between faces are barely tested. No measured case had a halogen, a precursor or a large ligand, or was on Mo or a silicide.", "Against 9 binding energies of H, O and small molecules on Ru, Rh and Ir, derived from measurements, the mean absolute error was 0.33 eV (29% of the mean size) in rev-vdW-DF2, 0.49 (43%) in r²SCAN+rVV10, 0.33 (29%) in optB88-vdW and 0.29 (25%) in RPBE. In rev-vdW-DF2, all of them were too strong. RPBE's error is mostly that of NH₃ and two alkanes, which it binds too weakly or not at all. In rev-vdW-DF2, 7 differences between them of over 0.2 eV (0.61 on average) were 25% off, and 100% had the right sign. So rev-vdW-DF2 missed our pass mark (0.2 eV and 25%, with differences under 50% off and 85% right in sign). Trends between faces are barely tested. No measured case had a halogen, a precursor or a large ligand, or was on Mo or a compound."], "this_network": {"fragments": 67, "steps": {"with a saddle": 88, "with no saddle on their lowest proposed path": 1, "with an estimated top": 3}, "layers": 11}, "how_steps_are_given": "Each functional's list is the reaction energy and the barrier (electronic, in eV), and log10 of the rate constant per second at 200, 300 and 400 °C. All are for the bare face, and count from reactants that lie apart, so crowding changes them. A rate is the constant times each reactant's coverage, and a landing's is for one site at its dose's pressure. The bonds and the prefactor are rev-vdW-DF2's, and the prefactor goes with the electronic barrier at 300 °C. The lists of fastest steps rank only scissions, chosen transfers and desorption, and not additions or most other reverse steps, which may be faster.", "cycle": {"simulation": "rev-vdW-DF2's at 400 °C", "outcome": "no growth of Mo, with solid C favoured", "route": "A closed route for one unit of film, which doesn't run at any useful rate. It's pieced together from the commonest steps in any of that simulation's cycles, with a preference for taking up a co-reactant and for ordinary by-products.", "net": {"reaction": "Mo(PhEt)2(g) + 11 CH3OH(g) → Mo(s) + 11 CO(g) + 16 CH4(g)", "electronic energy, and free energy at 200, 300 and 400 °C with each gas at 1 bar, in eV": {"rev-vdW-DF2": [1.01, -10.73, -12.82, -14.9], "r²SCAN+rVV10": [1.23, -10.51, -12.61, -14.68], "optB88-vdW": [0.03, -11.71, -13.8, -15.88], "RPBE": [-3.07, -14.8, -16.9, -18.98]}, "agreement": "The functionals agree on the sign at 300 °C, where they differ by up to 4.29 eV, or 31% of its mean size.", "by_other_methods": {"about": "Enthalpy at 298 K, partly from measurement. The gases and the solid's free atoms are in each method, in Gaussians, with rev-vdW-DF2's vibrations. The atoms condense by their elements' measured enthalpies of sublimation (CRC Handbook, 2000), and a compound forms from its elements in rev-vdW-DF2. It has no spin–orbit coupling, whose lowering of a heavy atom would put deposition further downhill. No rate or simulation uses it. Against the tabulated enthalpies of 12 reductions of gaseous halides and oxides by H₂, the mean absolute error was 0.46 eV (20% of the mean size) in ωB97M-V, 0.55 (23%) in ωB97M(2) and 0.35 (15%) in CCSD(T). So ωB97M-V missed our pass mark (0.5 eV and 15%). On the 26 reactions by which the slabs' methods were checked, the mean absolute error was 0.72 eV (21% of the mean size) in ωB97M-V, 0.85 (25%) in ωB97M(2) and 0.32 (9.4%) in CCSD(T). On the 3 that burn ligands, the mean absolute error was 1.68 eV (2.7% of the mean size) in ωB97M-V, 1.68 (2.7%) in ωB97M(2) and 0.32 (2.1%) in CCSD(T) (on the 1 that gave a value). No scored case had Rh or Ir.", "enthalpy_at_25_°C_eV": {"CCSD(T)": -4.31, "ωB97M-V": -4.3, "ωB97M(2)": -3.93}}}, "doses": [{"dose": "Mo(PhEt)2", "sum": "Mo(PhEt)2(g) → Mo(s) + 8 C2* + 20 H*", "steps": [{"step": "Mo(PhEt)2(g) → Mo(PhEt)2*", "rev-vdW-DF2": [-2.2, 0.0, 3.7, 3.6, 3.6], "r²SCAN+rVV10": [-2.51, 0.0, 3.7, 3.6, 3.6], "optB88-vdW": [-2.11, 0.0, 3.7, 3.6, 3.6], "RPBE": [0.21, 0.21, -3.6, -3.2, -2.9]}, {"step": "Mo(PhEt)2* → Mo(cyclo[C(CHCH3)CHCHCHCHCH])(PhEt)* + H*", "rev-vdW-DF2": [-3.53, 0.38, 10.5, 11.1, 11.5], "r²SCAN+rVV10": [-3.86, 0.4, 10.4, 10.9, 11.4], "optB88-vdW": [-3.21, 0.44, 9.9, 10.5, 11.0], "RPBE": [-2.18, 0.46, 9.7, 10.4, 10.9], "bonds_at_the_saddle": "C–H 1.47 Å", "log10_prefactor": 14.4}, {"step": "Mo(cyclo[C(CHCH3)CHCHCHCHCH])(PhEt)* → Mo(PhEt)* + cyclo[C(CHCH3)CHCHCHCHCH]*", "rev-vdW-DF2": [-0.51, 0.75, 4.5, 6.1, 7.2], "r²SCAN+rVV10": [-0.55, 0.85, 3.5, 5.2, 6.5], "optB88-vdW": [-0.59, 0.53, 6.9, 8.1, 8.9], "RPBE": [-0.69, 0.08, 11.6, 12.0, 12.2], "bonds_at_the_saddle": "Mo–C 2.95 Å", "log10_prefactor": 12.7}, {"step": "Mo(PhEt)* → Mo(cyclo[C(CHCH3)CHCHCHCHCH])* + H*", "rev-vdW-DF2": [-0.53, 0.46, 9.0, 9.6, 10.1], "r²SCAN+rVV10": [-0.67, 0.41, 9.6, 10.1, 10.5], "optB88-vdW": [-0.4, 0.55, 8.1, 8.9, 9.4], "RPBE": [-0.12, 0.72, 6.2, 7.3, 8.1], "bonds_at_the_saddle": "C–H 1.44 Å", "log10_prefactor": 13.7}, {"step": "Mo(cyclo[C(CHCH3)CHCHCHCHCH])* → Mo* + cyclo[C(CHCH3)CHCHCHCHCH]*", "rev-vdW-DF2": [-0.16, 0.58, 7.0, 8.1, 8.9], "r²SCAN+rVV10": [-0.16, 0.63, 6.5, 7.7, 8.5], "optB88-vdW": [-0.22, 0.49, 8.0, 8.9, 9.6], "RPBE": [-0.3, 0.49, 8.0, 8.9, 9.6], "bonds_at_the_saddle": "Mo–C 2.98 Å", "log10_prefactor": 13.2}, {"step": "cyclo[C(CHCH3)CHCHCHCHCH]* → cyclo[C(CHCH2)CHCHCHCHCH]* + H*", "times": "2", "rev-vdW-DF2": [-0.69, 0.33, 10.6, 11.0, 11.3], "r²SCAN+rVV10": [-0.75, 0.36, 10.3, 10.8, 11.1], "optB88-vdW": [-0.66, 0.39, 9.9, 10.5, 10.8], "RPBE": [-0.6, 0.41, 9.8, 10.3, 10.7], "bonds_at_the_saddle": "C–H 1.52 Å", "log10_prefactor": 13.9}, {"step": "cyclo[C(CHCH2)CHCHCHCHCH]* → cyclo[C(CHCH)CHCHCHCHCH]* + H*", "times": "2", "rev-vdW-DF2": [-0.29, 0.62, 7.9, 8.8, 9.5], "r²SCAN+rVV10": [-0.33, 0.67, 7.3, 8.4, 9.1], "optB88-vdW": [-0.23, 0.65, 7.5, 8.5, 9.3], "RPBE": [-0.22, 0.66, 7.4, 8.5, 9.2], "bonds_at_the_saddle": "C–H 1.67 Å", "log10_prefactor": 14.3}, {"step": "cyclo[C(CHCH)CHCHCHCHCH]* → cyclo[C(CCH)CHCHCHCHCH]* + H*", "times": "2", "rev-vdW-DF2": [-0.64, 0.48, 9.3, 10.0, 10.5], "r²SCAN+rVV10": [-0.74, 0.46, 9.4, 10.1, 10.6], "optB88-vdW": [-0.57, 0.56, 8.5, 9.3, 9.9], "RPBE": [-0.62, 0.51, 8.9, 9.7, 10.2], "bonds_at_the_saddle": "C–H 1.48 Å", "log10_prefactor": 14.2}, {"step": "cyclo[C(CCH)CHCHCHCHCH]* → cyclo[C(CCH)CCHCHCHCH]* + H*", "times": "2", "rev-vdW-DF2": [0.17, 1.01, 3.8, 5.4, 6.6], "r²SCAN+rVV10": [0.15, 1.07, 3.1, 4.9, 6.1], "optB88-vdW": [0.18, 1.07, 3.1, 4.9, 6.1], "RPBE": [0.2, 1.06, 3.2, 4.9, 6.2], "bonds_at_the_saddle": "C–H 1.57 Å", "log10_prefactor": 14.3}, {"step": "cyclo[C(CCH)CCHCHCHCH]* → cyclo[C(C)CCHCHCHCH]* + CH*", "times": "2", "rev-vdW-DF2": [-0.04, 1.12, 1.8, 3.8, 5.2], "r²SCAN+rVV10": [-0.11, 1.16, 1.3, 3.4, 4.8], "optB88-vdW": [-0.08, 1.12, 1.8, 3.8, 5.2], "RPBE": [-0.06, 1.15, 1.5, 3.5, 5.0], "bonds_at_the_saddle": "C–C 2.04 Å", "log10_prefactor": 13.6}, {"step": "cyclo[C(C)CCHCHCHCH]* → CCHCHCHCHCC*", "times": "2", "rev-vdW-DF2": [-0.69, 0.92, 3.9, 5.6, 6.7], "r²SCAN+rVV10": [-0.86, 0.89, 4.2, 5.8, 6.9], "optB88-vdW": [-0.68, 0.97, 3.3, 5.1, 6.3], "RPBE": [-0.73, 0.92, 3.9, 5.5, 6.7], "bonds_at_the_saddle": "C–C 1.89 Å", "log10_prefactor": 13.6}, {"step": "CCHCHCHCHCC* → CCHCHCCHCC* + H*", "times": "2", "rev-vdW-DF2": [-0.28, 0.6, 8.3, 9.2, 9.9], "r²SCAN+rVV10": [-0.36, 0.61, 8.2, 9.1, 9.8], "optB88-vdW": [-0.27, 0.66, 7.6, 8.6, 9.4], "RPBE": [-0.26, 0.65, 7.7, 8.8, 9.5], "bonds_at_the_saddle": "C–H 1.61 Å", "log10_prefactor": 14.4}, {"step": "CCHCHCCHCC* → CHCCHCC* + CHC*", "times": "2", "rev-vdW-DF2": [-0.62, 0.95, 4.0, 5.6, 6.7], "r²SCAN+rVV10": [-0.67, 0.96, 3.9, 5.5, 6.6], "optB88-vdW": [-0.53, 1.09, 2.5, 4.4, 5.7], "RPBE": [-0.6, 1.09, 2.5, 4.3, 5.6], "bonds_at_the_saddle": "C–C 1.80 Å", "log10_prefactor": 13.9}, {"step": "CHCCHCC* → CHCCH* + C2*", "times": "2", "rev-vdW-DF2": [-0.47, 0.92, 3.7, 5.3, 6.5], "r²SCAN+rVV10": [-0.61, 0.87, 4.2, 5.7, 6.8], "optB88-vdW": [-0.46, 0.97, 3.2, 4.9, 6.1], "RPBE": [-0.43, 1.02, 2.7, 4.5, 5.7], "bonds_at_the_saddle": "C–C 2.06 Å", "log10_prefactor": 13.4}, {"step": "CHCCH* → CHC* + CH*", "times": "2", "rev-vdW-DF2": [-0.78, 0.51, 7.9, 8.9, 9.5], "r²SCAN+rVV10": [-0.92, 0.51, 8.0, 8.9, 9.6], "optB88-vdW": [-0.83, 0.51, 8.0, 9.0, 9.6], "RPBE": [-0.83, 0.5, 8.1, 9.0, 9.6], "bonds_at_the_saddle": "C–C 1.96 Å", "log10_prefactor": 13.4}, {"step": "CHC* → C2* + H*", "times": "4", "rev-vdW-DF2": [-0.15, 1.0, 3.8, 5.5, 6.6], "r²SCAN+rVV10": [-0.21, 1.02, 3.6, 5.3, 6.5], "optB88-vdW": [-0.14, 1.05, 3.3, 5.1, 6.3], "RPBE": [-0.1, 1.05, 3.3, 5.0, 6.3], "bonds_at_the_saddle": "C–H 1.39 Å", "log10_prefactor": 14.3}, {"step": "CH* → C* + H*", "times": "4", "rev-vdW-DF2": [-0.01, 1.11, 2.3, 4.2, 5.5], "r²SCAN+rVV10": [-0.03, 1.18, 1.5, 3.5, 4.9], "optB88-vdW": [0.04, 1.17, 1.6, 3.6, 5.0], "RPBE": [0.16, 1.24, 0.9, 3.0, 4.5], "bonds_at_the_saddle": "C–H 1.53 Å", "log10_prefactor": 13.9}, {"step": "2 C* → C2*", "times": "2", "rev-vdW-DF2": [-0.13, 1.65, -4.3, -1.3, 0.9], "r²SCAN+rVV10": [-0.1, 1.72, -5.0, -1.9, 0.4], "optB88-vdW": [-0.21, 1.57, -3.5, -0.6, 1.4], "RPBE": [-0.35, 1.39, -1.5, 1.1, 2.8], "bonds_at_the_saddle": "C–C 2.06 Å", "log10_prefactor": 13.2}, {"step": "Mo* → Mo(s)", "reaction_energy_eV": {"rev-vdW-DF2": -1.12, "r²SCAN+rVV10": -1.18, "optB88-vdW": -1.03, "RPBE": -0.99}}]}, {"dose": "CH3OH", "sum": "11 CH3OH(g) + 8 C2* + 20 H* → 11 CO(g) + 16 CH4(g)", "steps": [{"step": "CH3OH(g) → CH3OH*", "times": "11", "rev-vdW-DF2": [-0.84, 0.0, 5.2, 5.1, 5.1], "r²SCAN+rVV10": [-0.96, 0.0, 5.2, 5.1, 5.1], "optB88-vdW": [-0.87, 0.0, 5.2, 5.1, 5.1], "RPBE": [-0.27, 0.0, 4.4, 4.1, 4.0]}, {"step": "CH3OH* → CH3O* + H*", "times": "11", "rev-vdW-DF2": [-1.57, 0.25, 11.6, 11.7, 11.9], "r²SCAN+rVV10": [-1.69, 0.25, 11.5, 11.7, 11.8], "optB88-vdW": [-1.58, 0.28, 11.2, 11.4, 11.6], "RPBE": [-1.29, 0.41, 9.8, 10.3, 10.6], "bonds_at_the_saddle": "O–H 1.18 Å", "log10_prefactor": 13.9}, {"step": "CH3O* → CH3* + O*", "times": "11", "rev-vdW-DF2": [-1.51, 1.2, 2.1, 4.2, 5.7], "r²SCAN+rVV10": [-1.65, 1.34, 0.6, 3.0, 4.7], "optB88-vdW": [-1.44, 1.19, 2.3, 4.4, 5.8], "RPBE": [-1.38, 1.17, 2.4, 4.5, 5.9], "bonds_at_the_saddle": "C–O 2.02 Å", "log10_prefactor": 14.8}, {"step": "C2* → 2 C*", "times": "8", "rev-vdW-DF2": [0.13, 1.78, -5.2, -2.0, 0.3], "r²SCAN+rVV10": [0.1, 1.82, -5.6, -2.3, 0.1], "optB88-vdW": [0.21, 1.78, -5.1, -1.9, 0.4], "RPBE": [0.35, 1.74, -4.7, -1.5, 0.7], "bonds_at_the_saddle": "C–C 2.06 Å", "log10_prefactor": 13.7}, {"step": "C* + H* → CH*", "times": "5", "rev-vdW-DF2": [0.01, 1.12, 1.5, 3.6, 5.0], "r²SCAN+rVV10": [0.03, 1.21, 0.5, 2.7, 4.3], "optB88-vdW": [-0.04, 1.13, 1.4, 3.5, 4.9], "RPBE": [-0.16, 1.9, 3.9, 5.3], "bonds_at_the_saddle": "C–H 1.53 Å", "log10_prefactor": 13.4}, {"step": "CH* + H* → CH2*", "times": "5", "rev-vdW-DF2": [0.77, 0.94, 3.1, 4.8, 6.1], "r²SCAN+rVV10": [0.85, 1.01, 2.4, 4.3, 5.6], "optB88-vdW": [0.77, 0.97, 2.8, 4.6, 5.9], "RPBE": [0.75, 0.93, 3.2, 4.9, 6.2], "bonds_at_the_saddle": "C–H 1.51 Å", "log10_prefactor": 13.1}, {"step": "CH2* + H* → CH3*", "times": "5", "rev-vdW-DF2": [0.24, 0.89, 3.0, 4.7, 5.9], "r²SCAN+rVV10": [0.32, 1.0, 1.8, 3.7, 5.0], "optB88-vdW": [0.21, 0.9, 2.9, 4.6, 5.8], "RPBE": [0.2, 0.89, 3.0, 4.7, 5.9], "bonds_at_the_saddle": "C–H 1.59 Å", "log10_prefactor": 12.5}, {"step": "CH3* + H* → CH4*", "times": "16", "rev-vdW-DF2": [0.81, 1.49, -2.4, 0.4, 2.4], "r²SCAN+rVV10": [0.96, 1.61, -3.6, -0.6, 1.6], "optB88-vdW": [0.68, 1.48, -2.3, 0.5, 2.5], "RPBE": [0.33, 1.39, -1.3, 1.3, 3.2], "bonds_at_the_saddle": "C–H 1.37 Å", "log10_prefactor": 13.6}, {"step": "CH4* → CH4(g)", "times": "16", "rev-vdW-DF2": [0.12, 0.12, 11.2, 11.2, 11.2], "r²SCAN+rVV10": [0.16, 0.16, 10.8, 10.9, 10.9], "optB88-vdW": [0.16, 0.16, 10.8, 10.9, 11.0], "RPBE": [-0.08, 0.0, 13.0, 13.0, 12.7], "log10_prefactor": 12.3}, {"step": "C* + O* → CO*", "times": "11", "rev-vdW-DF2": [1.73, 2.56, -13.8, -9.0, -5.7], "r²SCAN+rVV10": [1.88, 2.79, -16.1, -11.0, -7.4], "optB88-vdW": [1.71, 2.54, -13.5, -8.8, -5.5], "RPBE": [1.4, 2.42, -12.3, -7.8, -4.7], "bonds_at_the_saddle": "C–O 1.88 Å", "log10_prefactor": 13.5}, {"step": "CO* → CO(g)", "times": "11", "rev-vdW-DF2": [1.97, 1.97, -4.7, -1.1, 1.4], "r²SCAN+rVV10": [2.17, 2.17, -6.7, -2.8, -0.1], "optB88-vdW": [1.91, 1.91, -4.0, -0.5, 1.8], "RPBE": [1.45, 1.45, 0.9, 3.5, 5.3], "log10_prefactor": 16.2}]}]}, "competing_reactions": {"fastest_steps_of_each_reactant_and_ligand": {"Mo(PhEt)2*": [{"step": "Mo(PhEt)2* → Mo(cyclo[C(CHCH3)CHCHCHCHCH])(PhEt)* + H*", "values": "as above"}, {"step": "Mo(PhEt)2* → Mo(PhEt)* + PhEt*", "note": "Its top isn't a converged saddle, but is held where a learned potential's was.", "rev-vdW-DF2": [-3.34, 1.6, 3.4, 4.7], "r²SCAN+rVV10": [-3.56, 1.04, 2.1, 3.8, 5.1], "optB88-vdW": [-3.21, 1.09, 1.4, 3.3, 4.6], "RPBE": [-2.56, 1.12, 1.1, 3.1, 4.4], "log10_prefactor": 12.9}, {"step": "Mo(PhEt)2* → Mo(PhEt)2(g)", "rev-vdW-DF2": [2.2, 2.2, -5.5, -1.3, 1.5], "r²SCAN+rVV10": [2.51, 2.51, -8.9, -4.1, -0.8], "optB88-vdW": [2.11, 2.11, -4.5, -0.5, 2.2], "RPBE": [-0.21, 0.0, 13.0, 13.1, 13.1], "log10_prefactor": 18.0}], "CH3OH*": [{"step": "CH3OH* → CH3O* + H*", "values": "as above"}, {"step": "CH3OH* → CH3OH(g)", "rev-vdW-DF2": [0.84, 0.84, 7.7, 9.1, 10.0], "r²SCAN+rVV10": [0.96, 0.96, 6.4, 8.0, 9.1], "optB88-vdW": [0.87, 0.87, 7.4, 8.8, 9.8], "RPBE": [0.27, 0.27, 13.0, 13.1, 13.1], "log10_prefactor": 16.5}, {"step": "CH3OH* → CH2OH* + H*", "rev-vdW-DF2": [-0.56, 0.69, 6.2, 7.2, 7.9], "r²SCAN+rVV10": [-0.66, 0.72, 6.0, 7.0, 7.7], "optB88-vdW": [-0.47, 0.78, 5.3, 6.4, 7.3], "RPBE": [-0.26, 0.91, 3.9, 5.3, 6.3], "bonds_at_the_saddle": "C–H 1.48 Å", "log10_prefactor": 13.3}], "PhEt*": [{"step": "PhEt* → cyclo[C(CHCH3)CHCHCHCHCH]* + H*", "rev-vdW-DF2": [-0.7, 0.19, 11.7, 11.8, 12.0], "r²SCAN+rVV10": [-0.85, 0.17, 11.9, 12.0, 12.1], "optB88-vdW": [-0.59, 0.24, 11.2, 11.4, 11.6], "RPBE": [-0.3, 0.37, 9.7, 10.3, 10.6], "bonds_at_the_saddle": "C–H 1.47 Å", "log10_prefactor": 13.5}, {"step": "PhEt* → PhEt(g)", "rev-vdW-DF2": [2.65, 2.65, -10.4, -5.4, -2.0], "r²SCAN+rVV10": [2.95, 2.95, -13.6, -8.0, -4.2], "optB88-vdW": [2.48, 2.48, -8.6, -3.9, -0.7], "RPBE": [0.8, 0.8, 9.3, 10.8, 11.9], "log10_prefactor": 17.9}]}, "the_precursor_alone": {"about": "One dose and purge of the precursor on the clean face at 400 °C, in rev-vdW-DF2's simulation.", "gases_given_off_less_taken_up_per_nm2": {"H2(g)": 9.1, "Mo(PhEt)2(g)": -0.94, "cyclo[C(CCH)CHCHCHCHCH](g)": 0.095}, "left_on_each_nm2": {"C2*": 6.7, "C*": 0.86}, "one_of_its_routes": "Mo(PhEt)2(g) → Mo(s) + 10 H2(g) + 8 C2*", "steps": [{"step": "Mo(PhEt)2(g) → Mo(PhEt)2*", "values": "as above"}, {"step": "Mo(PhEt)2* → Mo(cyclo[C(CHCH3)CHCHCHCHCH])(PhEt)* + H*", "values": "as above"}, {"step": "Mo(cyclo[C(CHCH3)CHCHCHCHCH])(PhEt)* → Mo(PhEt)* + cyclo[C(CHCH3)CHCHCHCHCH]*", "values": "as above"}, {"step": "Mo(PhEt)* → Mo(cyclo[C(CHCH3)CHCHCHCHCH])* + H*", "values": "as above"}, {"step": "Mo(cyclo[C(CHCH3)CHCHCHCHCH])* → Mo* + cyclo[C(CHCH3)CHCHCHCHCH]*", "values": "as above"}, {"step": "cyclo[C(CHCH3)CHCHCHCHCH]* → cyclo[C(CHCH2)CHCHCHCHCH]* + H*", "times": "2", "values": "as above"}, {"step": "cyclo[C(CHCH2)CHCHCHCHCH]* → cyclo[C(CHCH)CHCHCHCHCH]* + H*", "times": "2", "values": "as above"}, {"step": "cyclo[C(CHCH)CHCHCHCHCH]* → cyclo[C(CCH)CHCHCHCHCH]* + H*", "times": "2", "values": "as above"}, {"step": "cyclo[C(CCH)CHCHCHCHCH]* → cyclo[C(CCH)CCHCHCHCH]* + H*", "times": "2", "values": "as above"}, {"step": "cyclo[C(CCH)CCHCHCHCH]* → cyclo[C(C)CCHCHCHCH]* + CH*", "times": "2", "values": "as above"}, {"step": "cyclo[C(C)CCHCHCHCH]* → CCHCHCHCHCC*", "times": "2", "values": "as above"}, {"step": "CCHCHCHCHCC* → CCHCHCCHCC* + H*", "times": "2", "values": "as above"}, {"step": "CCHCHCCHCC* → CHCCHCC* + CHC*", "times": "2", "values": "as above"}, {"step": "CHCCHCC* → CHCCH* + C2*", "times": "2", "values": "as above"}, {"step": "CHCCH* → CHC* + CH*", "times": "2", "values": "as above"}, {"step": "CHC* → C2* + H*", "times": "4", "values": "as above"}, {"step": "CH* → C* + H*", "times": "4", "values": "as above"}, {"step": "2 C* → C2*", "times": "2", "values": "as above"}, {"step": "2 H* → H2*, with no saddle by assumption", "times": "10", "note": "Many starts of H2* fell apart as they relaxed on the learned potential PET-MAD, so the simulation lets it split and rejoin with no saddle, beside any path that has one. DFT didn't test that.", "reaction_energy_eV": {"rev-vdW-DF2": 1.01, "r²SCAN+rVV10": 1.13, "optB88-vdW": 0.99, "RPBE": 0.95}}, {"step": "H2* → H2(g)", "times": "10", "rev-vdW-DF2": [0.4, 0.4, 10.5, 11.1, 11.6], "r²SCAN+rVV10": [0.49, 0.49, 9.5, 10.3, 10.9], "optB88-vdW": [0.35, 0.35, 11.0, 11.6, 11.9], "RPBE": [0.21, 0.21, 12.6, 12.8, 13.0], "log10_prefactor": 14.7}, {"step": "Mo* → Mo(s)", "values": "as above"}]}, "by_thermodynamics": {"about": "Each reactant's most favourable overall reaction by itself or with the film, whatever its rate, among the calculated solids and this network's gases, by rev-vdW-DF2's free energy at 300 °C.", "Mo(PhEt)2": {"reaction": "31 Mo(s) + Mo(PhEt)2(g) → 16 Mo2C(s) + 10 H2(g)", "electronic energy, and free energy at 200, 300 and 400 °C with each gas at 1 bar, in eV": {"rev-vdW-DF2": [-8.81, -16.41, -17.45, -18.54], "r²SCAN+rVV10": [-7.02, -14.62, -15.66, -16.75], "optB88-vdW": [-8.04, -15.63, -16.67, -17.76], "RPBE": [-4.61, -12.21, -13.25, -14.34]}, "agreement": "The functionals agree on the sign at 300 °C, where they differ by up to 4.20 eV, or 27% of its mean size."}, "CH3OH": {"reaction": "5/2 Mo(s) + CH3OH(g) → Mo2C(s) + 1/2 MoO2(s) + 2 H2(g)", "electronic energy, and free energy at 200, 300 and 400 °C with each gas at 1 bar, in eV": {"rev-vdW-DF2": [-1.41, -2.13, -2.19, -2.26], "r²SCAN+rVV10": [-1.32, -2.03, -2.09, -2.16], "optB88-vdW": [-1.53, -2.25, -2.31, -2.38], "RPBE": [-0.63, -1.35, -1.41, -1.48]}, "agreement": "The functionals agree on the sign at 300 °C, where they differ by up to 0.90 eV, or 45% of its mean size."}}, "decomposition_in_the_gas": {"method": "Single points in Gaussian bases in our DFT code, on PBE0-D3(BJ) structures, for the single steps that a search with the learned potential OrbMol-v2 found likeliest. Saddles have transition-state theory's rates, and bonds that break without one a ceiling, from rejoining at every collision. The rates are for 10 Pa of the vapour in 100 Pa of N2, and are forward ones alone, so less is lost where the products rejoin. Surfaces, chains and routes of several steps aren't counted, and can be far faster. Against 5 measured rates of silanes' and aluminium alkyls' eliminations at high pressure, the rates were off by a mean factor of 18.1 in ωB97M-V, 19.8 in PBE0-D3(BJ) and 86.0 in r²SCAN-D4. As free-energy barriers, in ωB97M-V, 8 differences between them of over 0.2 eV (0.68 on average) were 29% off, and 100% had the right sign. So ωB97M-V missed our pass mark (tenfold, with differences under 50% off and 85% right in sign). No transition metal's rate was checked, nor the slowing at low pressure. These rates aren't in the simulation.", "Mo(PhEt)2": {"fastest_at_400_°C": "Mo(PhEt)2 → Mo(cyclo[C(CH2)CHCHCHCHCH])(PhEt) + CH3", "log10 of a ceiling on the calculated channels' forward rate per second at 200, 300 and 400 °C": {"ωB97M-V": [-14.9, -8.8, -4.5], "PBE0-D3(BJ)": [-14.3, -8.4, -4.2], "r²SCAN-D4": [-11.4, -6.0, -2.1], "ωB97M(2)": [-17.5, -11.0, -6.4]}}, "CH3OH": {"fastest_at_400_°C": "CH3OH → CH3 + OH", "log10 of a ceiling on the calculated channels' forward rate per second at 200, 300 and 400 °C": {"ωB97M-V": [-27.2, -20.1, -15.0], "PBE0-D3(BJ)": [-26.3, -19.3, -14.4], "r²SCAN-D4": [-24.5, -17.9, -13.2], "ωB97M(2)": [-27.5, -20.3, -15.2], "CCSD(T)": [-26.8, -19.7, -14.8]}}}}, "simulated_growth": {"about": "Simulated every 25 °C. Growth is the metal's atoms a nm² in the last cycle, and counts from 0.15. It's unlimited, as in chemical vapour deposition, if it's over 30 or if a dose of the precursor by itself still deposits over a quarter as much after 200 to 1,900 s of it, on the shared steps, which lack any traps or routes that this cycle's add. That deposit may then still be changing, by tenfold or more. What one reactant deposits otherwise is named at about that share, and etching is a net loss of the metal. Such rates assume an endless supply of gas. Self-limited growth needn't be saturated, since the cycle may clear the residues that stop a reactant by itself. A window is where growth is self-limited, the metal's share of the deposit is within 9 at.% of the film's, the precursor doesn't go on depositing with its residues, and no foreign solid is named. One is named only if it's favoured at the end of every dose (in unlimited growth, of the precursor's), among the elements and the incomplete set of compounds, nearly all binary, that were calculated. The face also has to hold over one atom a nm² of each of its foreign elements, even if only in whole ligands, so a solid may be favoured within a window too. Of several, the one that gains most for each of its atoms is named, though another may be more stable. All four functionals put every checked deposition from a halide, a carbonyl or RuO4 too far uphill, by about half of its enthalpy's mean size, so a lack of growth, or etching, may be false even where they agree.", "doubt": "The precursor's carbon has no sink in the model's main runs, so any that stays shuts the face, and limits the growth by assumption. A lack of deposition by the precursor alone, or a window's upper end, is therefore no sign that it's stable. In the other limit, if its carbon can also become graphite with no barrier, which may be too easy, the precursor alone first goes on depositing at 200 °C in rev-vdW-DF2. Only bare C atoms and chains become graphite, so any other fragments can jam the face, and delay that by over 100 K. Near or below the simulated amounts of C*, DFT's layers rebuild the face or react, so their saturation is unsure, and a real face may go on reacting.", "rev-vdW-DF2": {"outcomes": {"50 to 600 °C": "no growth of Mo, with solid C favoured", "625 °C": "no growth of Mo, with solid MoC favoured", "650 °C": "no growth of Mo, with solid MoC favoured; the precursor by itself deposits more if its residues can form MoC"}, "°C": [100, 150, 200, 250, 300, 350, 400], "Mo in a cycle": [0, 0, 0, 0, 0, 0, 0], "Mo from the precursor alone, with no sink for its carbon": [0, 0, 0, 0, 0, 0, 0], "Mo from the precursor alone, if its residues can form solids, and its carbon graphite, with no barrier": [0, 0, 0.9, 5.1, 77, 740, 2900], "still_changing_in_the_last_cycle": "625 °C", "C left in broken ligands by its first dose": [19, 19, 19, 18, 14, 14, 14], "at_400_°C_where_the_cycles_give_no_growth": {"left_on_each_nm2": {"C2*": 6.7, "C*": 0.86, "O*": 0.056}}}, "r²SCAN+rVV10": {"outcomes": {"50 to 650 °C": "no growth of Mo, with solid C favoured"}, "°C": [100, 150, 200, 250, 300, 350, 400], "Mo in a cycle": [0, 0, 0, 0, 0, 0, 0], "Mo from the precursor alone, with no sink for its carbon": [0, 0, 0, 0, 0, 0, 0], "Mo from the precursor alone, if its residues can form solids, and its carbon graphite, with no barrier": [0, 0, 0.012, 1.3, 8.1, 100, 700], "C left in broken ligands by its first dose": [20, 20, 20, 20, 18, 14, 14], "at_400_°C_where_the_cycles_give_no_growth": {"left_on_each_nm2": {"C2*": 7.0, "C*": 0.39, "O*": 0.067}}}, "optB88-vdW": {"outcomes": {"50 to 600 °C": "no growth of Mo, with solid C favoured", "625 °C": "no growth of Mo, with solid MoC favoured; the precursor by itself deposits more if its residues can form MoC", "650 °C": "self-limited growth, with solid MoC favoured; the precursor by itself deposits more if its residues can form MoC"}, "°C": [100, 150, 200, 250, 300, 350, 400], "Mo in a cycle": [0, 0, 0, 0, 0, 0, 0], "Mo from the precursor alone, with no sink for its carbon": [0, 0, 0, 0, 0, 0, 0], "Mo from the precursor alone, if its residues can form solids, and its carbon graphite, with no barrier": [0, 0, 1.1, 6.1, 95, 870, 2900], "still_changing_in_the_last_cycle": "575 °C", "C left in broken ligands by its first dose": [19, 19, 19, 16, 14, 14, 14], "at_400_°C_where_the_cycles_give_no_growth": {"left_on_each_nm2": {"C2*": 6.6, "C*": 1.0, "O*": 0.64}}}, "RPBE": {"outcomes": {"50 to 650 °C": "no growth of Mo, with solid Mo2C favoured"}, "°C": [100, 150, 200, 250, 300, 350, 400], "Mo in a cycle": [0, 0, 0, 0, 0, 0, 0], "Mo from the precursor alone, with no sink for its carbon": [0, 0, 0, 0, 0, 0, 0], "Mo from the precursor alone, if its residues can form solids, and its carbon graphite, with no barrier": [0, 0, 0, 0, 0, 0, 0], "C left in broken ligands by its first dose": [0, 0, 0, 0, 0, 0, 0], "at_400_°C_where_the_cycles_give_no_growth": {"left_on_each_nm2": {"O*": 8.1, "C2*": 3.7, "C*": 0.62}}}, "rev-vdW-DF2, if every adsorbate crowds every other": {"50 to 125 °C": "no growth of Mo, with solid MoC favoured", "150 to 475 °C": "no growth of Mo, with solid C favoured", "500 to 575 °C": "no growth of Mo, with solid MoC favoured", "600 to 650 °C": "no growth of Mo, with solid MoC favoured; the precursor by itself deposits more if its residues can form MoC"}}, "one_simulated_cycle": {"about": "Cycle 100 of rev-vdW-DF2's simulation at 400 °C, on each nm². Only the largest amounts are given.", "doses": [{"dose": "Mo(PhEt)2", "gases_given_off_less_taken_up": {}, "left_after_its_purge": {"C2*": 6.7, "C*": 0.86, "O*": 0.055}}, {"dose": "CH3OH", "gases_given_off_less_taken_up": {"H2(g)": 0.018, "CH3OH(g)": -0.018, "HCHO(g)": 0.017}, "left_after_its_purge": {"C2*": 6.7, "C*": 0.86, "O*": 0.056}}]}, "simulated_window_up_to_400_°C": {"rev-vdW-DF2": "none", "r²SCAN+rVV10": "none", "optB88-vdW": "none", "RPBE": "none", "agreement": "No functional has one.", "rev-vdW-DF2, if every adsorbate crowds every other": "none"}}